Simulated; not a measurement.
{"material": "amorphous SiO₂/largely crystalline HfO₂ with an oxide layer of Mo, at 10.9×10¹⁴ cations/cm²", "family": "thinner and thicker dipole layers between amorphous silica and largely crystalline hafnia", "design": {"dopant": "Mo", "codopant": null, "share": 50, "cations": 12}, "added_cations_1e14_per_cm2": {"Mo": 10.88}, "method": "Learned potentials made this structure. NEP89 quenched the two films, and PET-MAD relaxed them, and then, with every mass set to 25 u, melted the middle of the stack at 5000 K, held it at 3200 K for 4.5 ps, cooled it to 1400 K in 9 ps and then to 100 K, and relaxed it. r²SCAN at 500 eV (PAW, Γ point, dipole correction) then relaxed it for up to 12 steps, towards 0.12 eV/Å. Atoms tagged 0 stayed where the potentials put them, and those tagged 2 moved as one body. The undoped stacks' and crystalline oxides' values were calculated beforehand in the DFT code, with the same PAW files. A threshold shift is the vacuum step of a blank, which is the same stack with a layer of HfO₂, less this stack's. The blank's layer has as many cations as this one. What HSE06 adds to the blank is taken from a blank with eight. No cell was tested for whether bonds still join the silica to the hafnia.", "check_against_measurements": "At this dose the method failed its check. With La, Al and Y, mean shifts from the blank were 0.37 V off, where predicting no shift gives 0.29, though the three came out in the measured order. From the stack with no layer, which wasn't the check's zero, they were 0.20 V off. The measured values were interpolated or scaled from other doses, and the other elements and quantities are unchecked at this one. No measured shift was compared for Mo.", "limits": "There is no silicon channel, gate metal or fixed charge, and the layer was put at the interface by hand. The potentials have no explicit long-range electrostatics. PET-MAD's energies favour large dipoles more than r²SCAN's do, so it probably exaggerates differences between layers. The slab's free faces can set its gap. The melt's height is fixed by an assumed volume for each oxide, which the added thickness mostly repeats.", "note": "This is one small glass. Its step scatters from glass to glass by 0.6 to 1.2 V, depending on the layer, so only the mean of many is a prediction. A state's shares are as the DFT code divides it among the atoms, and another division would give other shares.", "zero_of_the_shifts": "The blank only adds HfO₂ to HfO₂, which should shift nothing, yet its vacuum step lies 0.41 ± 0.05 V from that of the stack with no layer, for an unknown cause. So the zero of these shifts is unsure by about that much, and those from the blank were mostly more negative than the measured ones.", "threshold_shift_of_all_cells_V": {"mean": -0.455, "standard_error": 0.092, "cells": 126, "mean_from_the_stack_with_no_layer": -0.041}, "r2SCAN": {"vacuum_step_hafnia_less_silica_eV": 1.477, "slab_gap_eV": 1.992, "highest_filled_state_shares": {"O": 0.95, "Si": 0.0, "Hf": 0.04, "Mo": 0.01}, "lowest_empty_state_shares": {"O": 0.53, "Si": 0.46, "Hf": 0.0, "Mo": 0.0}, "threshold_shift_V": -3.254, "largest_force_left_eV_per_angstrom": 0.16, "dopants": {"Mo": {"effective_coordination_number": 4.04, "oxygen_bond_angstrom": 1.795, "share_of_its_oxygens_on_Si": 0.02, "share_of_its_oxygens_on_Hf": 0.43}}, "Si_O_Si_bridges": 47, "oxygens_on_one_Si": 1, "O_O_bonds": 0}, "structure_from_the_learned_potentials": {"cell_angstrom": [10.5, 10.5, 33.0], "elements": "O O O Si O O Si Si O O O O O O Si O O Si Si O O O Si O O Si Si Si Si O O O Si Si O O O O O O O O O Si O Si O O O O O O Si Si Si O Si O Si O Si O O Si O Si Si O O O O O O O Hf O O O Hf O O O Hf O O O O Hf Hf Hf O Hf Hf Hf O Hf Hf O Hf O Hf Hf O O O Hf Hf O O O O O Hf O O O Hf O O O Hf Hf O Hf O Hf Hf O O O O O O O O O Hf O O O O O O O O O O O Mo O Mo O O Mo O O O O O O Mo Mo O O O O O O O Mo Mo O O O O Mo O O O O Mo Mo O O O O Mo O O O O Mo", "tags": "001010111011001110000110000011110101011110001100110011000111111100001100212122211211121222112121112111212212211112122212222121111112221122221212111111111111111111111111111111111111111111111111", "positions_angstrom": [[1.993, 1.491, 8.875], [4.124, 2.274, 7.478], [1.915, 8.813, 12.289], [9.264, 4.665, 5.954], [8.147, 0.412, 10.542], [5.684, 2.677, 5.447], [4.66, 10.019, 9.513], [3.79, 3.928, 11.226], [8.774, 3.083, 9.622], [8.797, 4.752, 7.509], [7.107, 8.436, 12.425], [1.037, 5.722, 9.615], [2.145, 7.383, 7.938], [10.11, 0.345, 8.631], [6.558, 5.194, 10.696], [9.753, 8.705, 12.255], [3.522, 3.574, 9.672], [0.971, 0.713, 7.868], [4.201, 2.12, 5.872], [4.209, 0.537, 5.51], [8.827, 8.846, 5.964], [3.873, 2.562, 12.082], [8.608, 0.254, 9.076], [0.707, 1.694, 6.585], [6.186, 9.282, 5.943], [2.077, 8.446, 6.706], [9.853, 7.606, 6.274], [4.667, 9.713, 6.331], [4.723, 1.249, 11.726], [4.522, 7.939, 11.994], [8.59, 8.279, 14.613], [6.673, 4.64, 9.161], [0.854, 7.152, 8.903], [9.041, 3.607, 11.171], [7.365, 2.613, 7.578], [5.225, 4.645, 11.382], [4.688, 10.034, 7.92], [3.332, 9.338, 10.151], [0.613, 6.506, 12.083], [0.615, 8.244, 10.08], [1.237, 2.855, 15.987], [10.065, 7.369, 7.9], [2.804, 2.816, 5.3], [7.881, 3.848, 8.495], [4.742, 1.034, 10.096], [7.837, 1.082, 12.103], [1.689, 9.894, 7.31], [1.978, 3.761, 7.576], [0.071, 4.024, 11.265], [6.485, 6.775, 10.56], [3.549, 8.567, 6.03], [7.71, 10.076, 7.967], [3.404, 9.11, 11.79], [1.09, 5.259, 11.185], [2.926, 2.761, 8.445], [8.186, 3.61, 5.281], [1.425, 3.113, 6.191], [5.93, 9.221, 10.153], [8.446, 8.939, 13.169], [8.316, 0.049, 13.206], [5.999, 8.088, 11.331], [8.798, 2.352, 12.125], [6.279, 1.407, 12.129], [0.607, 8.076, 11.71], [9.304, 6.249, 5.537], [7.235, 2.443, 5.955], [7.643, 9.903, 6.356], [7.726, 0.898, 5.665], [7.941, 4.764, 11.444], [2.56, 4.848, 11.688], [0.268, 4.088, 5.62], [0.856, 7.983, 5.722], [8.255, 4.824, 27.667], [9.495, 8.454, 24.091], [1.71, 3.071, 27.291], [9.198, 6.547, 22.24], [8.252, 1.324, 27.662], [0.239, 10.072, 25.905], [9.625, 8.321, 26.192], [1.655, 1.175, 23.711], [4.098, 8.362, 24.044], [0.237, 3.073, 25.903], [7.76, 6.516, 23.616], [0.472, 8.002, 20.256], [9.239, 4.74, 24.074], [2.962, 10.079, 25.707], [1.222, 6.35, 22.844], [1.711, 10.072, 27.293], [1.711, 6.57, 27.286], [6.962, 6.571, 27.294], [6.684, 5.453, 16.942], [3.107, 3.075, 23.62], [4.377, 8.324, 26.189], [3.014, 10.025, 23.57], [3.005, 8.324, 27.659], [5.351, 1.345, 22.095], [10.467, 4.903, 22.422], [1.409, 1.723, 21.032], [6.958, 3.071, 27.291], [10.454, 4.946, 20.445], [8.004, 2.953, 23.509], [6.557, 2.295, 19.275], [0.562, 1.323, 27.719], [6.871, 8.231, 24.116], [3.005, 4.821, 27.657], [9.625, 1.322, 26.191], [7.802, 9.849, 23.618], [5.814, 8.326, 27.719], [5.487, 3.071, 25.901], [1.945, 0.088, 16.17], [9.436, 1.411, 24.046], [7.434, 2.194, 14.541], [2.854, 0.738, 19.844], [2.964, 6.573, 25.703], [4.229, 1.322, 24.015], [5.49, 6.574, 25.904], [4.372, 1.321, 26.191], [0.564, 4.825, 27.717], [9.48, 9.376, 17.824], [8.213, 10.072, 25.708], [6.96, 10.072, 27.291], [9.623, 4.822, 26.192], [8.255, 8.322, 27.665], [5.634, 4.887, 21.375], [0.564, 8.319, 27.718], [3.112, 6.683, 23.396], [10.382, 8.228, 22.241], [9.118, 3.486, 16.201], [4.468, 3.243, 22.146], [7.302, 0.403, 18.96], [6.85, 1.342, 23.632], [8.212, 6.572, 25.709], [0.24, 6.571, 25.897], [5.813, 4.822, 27.716], [6.814, 2.58, 21.291], [8.423, 9.025, 21.843], [4.376, 4.822, 26.187], [5.811, 1.321, 27.718], [2.958, 3.068, 25.704], [3.004, 1.324, 27.667], [6.788, 4.7, 23.172], [8.209, 3.076, 25.707], [4.091, 6.054, 21.838], [5.491, 10.073, 25.898], [2.551, 2.224, 18.25], [4.074, 5.32, 14.478], [0.647, 4.313, 18.089], [0.959, 0.509, 18.707], [3.231, 6.386, 15.479], [9.84, 1.128, 16.433], [1.758, 7.874, 18.986], [6.507, 6.919, 21.864], [4.822, 1.364, 19.913], [8.987, 4.762, 19.398], [3.025, 7.807, 14.595], [7.113, 8.074, 16.827], [1.305, 3.528, 23.014], [6.246, 9.984, 22.138], [5.616, 6.536, 19.354], [6.613, 2.502, 17.155], [0.344, 1.568, 22.467], [2.323, 4.08, 18.585], [3.709, 4.545, 17.416], [9.368, 5.905, 15.645], [9.494, 2.902, 22.064], [2.851, 9.326, 19.237], [10.396, 10.435, 22.056], [1.764, 8.716, 22.901], [1.127, 7.956, 17.425], [7.877, 6.832, 15.634], [7.968, 1.977, 16.12], [5.107, 8.832, 20.295], [3.508, 0.295, 21.766], [7.534, 0.142, 16.375], [4.361, 6.887, 16.928], [7.826, 9.503, 17.877], [7.647, 5.072, 20.498], [5.475, 4.083, 19.313], [8.506, 3.081, 18.906], [2.522, 6.275, 19.054], [6.619, 8.488, 20.946], [1.028, 1.174, 17.058], [0.095, 4.14, 13.916], [1.524, 5.628, 15.777], [3.811, 4.874, 24.149], [2.573, 3.996, 20.25], [5.282, 5.589, 17.974], [7.608, 8.337, 19.435], [8.917, 5.996, 18.227], [6.843, 6.256, 14.446], [4.022, 10.473, 12.428], [0.211, 4.299, 15.576]]}, "structure_after_r2SCAN": {"cell_angstrom": [10.5, 10.5, 33.0], "elements": "O O O Si O O Si Si O O O O O O Si O O Si Si O O O Si O O Si Si Si Si O O O Si Si O O O O O O O O O Si O Si O O O O O O Si Si Si O Si O Si O Si O O Si O Si Si O O O O O O O Hf O O O Hf O O O Hf O O O O Hf Hf Hf O Hf Hf Hf O Hf Hf O Hf O Hf Hf O O O Hf Hf O O O O O Hf O O O Hf O O O Hf Hf O Hf O Hf Hf O O O O O O O O O Hf O O O O O O O O O O O Mo O Mo O O Mo O O O O O O Mo Mo O O O O O O O Mo Mo O O O O Mo O O O O Mo Mo O O O O Mo O O O O Mo", "tags": "001010111011001110000110000011110101011110001100110011000111111100001100212122211211121222112121112111212212211112122212222121111112221122221212111111111111111111111111111111111111111111111111", "positions_angstrom": [[1.993, 1.491, 8.875], [4.124, 2.274, 7.478], [1.861, 8.859, 12.255], [9.264, 4.665, 5.954], [8.159, 0.376, 10.572], [5.684, 2.677, 5.447], [4.661, 10.008, 9.521], [3.8, 3.907, 11.232], [8.781, 3.1, 9.616], [8.797, 4.752, 7.509], [7.045, 8.514, 12.464], [1.048, 5.724, 9.611], [2.145, 7.383, 7.938], [10.11, 0.345, 8.631], [6.57, 5.191, 10.71], [9.674, 8.613, 12.257], [3.534, 3.558, 9.67], [0.971, 0.713, 7.868], [4.201, 2.12, 5.872], [4.209, 0.537, 5.51], [8.827, 8.846, 5.964], [3.889, 2.542, 12.077], [8.619, 0.193, 9.114], [0.707, 1.694, 6.585], [6.186, 9.282, 5.943], [2.077, 8.446, 6.706], [9.853, 7.606, 6.274], [4.667, 9.713, 6.331], [4.742, 1.227, 11.742], [4.474, 7.925, 11.966], [8.54, 8.307, 14.685], [6.686, 4.662, 9.162], [0.854, 7.152, 8.903], [9.049, 3.596, 11.176], [7.365, 2.613, 7.578], [5.232, 4.623, 11.363], [4.688, 10.034, 7.92], [3.316, 9.352, 10.144], [0.646, 6.505, 12.077], [0.577, 8.234, 10.077], [1.278, 3.009, 16.102], [10.065, 7.369, 7.9], [2.804, 2.816, 5.3], [7.881, 3.848, 8.495], [4.771, 1.019, 10.104], [7.857, 1.067, 12.158], [1.689, 9.894, 7.31], [1.978, 3.761, 7.576], [0.073, 4.028, 11.247], [6.504, 6.771, 10.629], [3.549, 8.567, 6.03], [7.71, 10.076, 7.967], [3.367, 9.109, 11.79], [1.1, 5.254, 11.188], [2.926, 2.761, 8.445], [8.186, 3.61, 5.281], [1.425, 3.113, 6.191], [5.915, 9.177, 10.137], [8.415, 8.919, 13.24], [8.386, 0.038, 13.227], [5.978, 8.09, 11.367], [8.812, 2.337, 12.112], [6.293, 1.371, 12.153], [0.562, 8.072, 11.719], [9.304, 6.249, 5.537], [7.235, 2.443, 5.955], [7.643, 9.903, 6.356], [7.726, 0.898, 5.665], [7.945, 4.748, 11.449], [2.57, 4.831, 11.666], [0.268, 4.088, 5.62], [0.856, 7.983, 5.722], [8.222, 5.057, 27.708], [9.476, 8.731, 24.114], [1.678, 3.304, 27.332], [9.144, 6.799, 22.29], [8.22, 1.558, 27.704], [0.206, 10.306, 25.947], [9.593, 8.555, 26.234], [1.655, 1.42, 23.751], [4.075, 8.584, 24.093], [0.204, 3.307, 25.945], [7.718, 6.704, 23.658], [0.429, 8.223, 20.274], [9.2, 4.965, 24.095], [2.929, 10.312, 25.749], [1.176, 6.587, 22.884], [1.678, 10.306, 27.334], [1.679, 6.804, 27.328], [6.929, 6.805, 27.336], [6.633, 5.551, 17.013], [3.087, 3.305, 23.654], [4.345, 8.557, 26.231], [2.988, 10.25, 23.636], [2.973, 8.557, 27.7], [5.351, 1.568, 22.152], [10.434, 5.138, 22.447], [1.431, 1.871, 21.04], [6.925, 3.305, 27.333], [10.359, 5.258, 20.472], [8.015, 3.149, 23.535], [6.616, 2.402, 19.324], [0.53, 1.556, 27.76], [6.855, 8.43, 24.121], [2.973, 5.055, 27.699], [9.592, 1.556, 26.233], [7.77, 10.07, 23.691], [5.781, 8.559, 27.761], [5.454, 3.304, 25.943], [2.017, 0.307, 16.099], [9.426, 1.663, 24.079], [7.494, 2.167, 14.565], [2.916, 0.842, 19.923], [2.931, 6.807, 25.745], [4.22, 1.555, 24.057], [5.457, 6.807, 25.946], [4.34, 1.555, 26.233], [0.532, 5.058, 27.758], [9.603, 9.436, 17.774], [8.18, 10.306, 25.75], [6.928, 10.306, 27.333], [9.59, 5.056, 26.233], [8.223, 8.556, 27.706], [5.584, 5.119, 21.377], [0.532, 8.553, 27.759], [3.074, 6.919, 23.451], [10.377, 8.461, 22.283], [9.148, 3.511, 16.242], [4.465, 3.452, 22.167], [7.502, 0.547, 18.992], [6.841, 1.542, 23.664], [8.179, 6.806, 25.75], [0.207, 6.805, 25.939], [5.78, 5.055, 27.758], [6.852, 2.734, 21.318], [8.425, 9.346, 21.848], [4.344, 5.055, 26.229], [5.779, 1.555, 27.759], [2.926, 3.301, 25.746], [2.971, 1.557, 27.709], [6.759, 4.916, 23.131], [8.177, 3.309, 25.749], [4.058, 6.274, 21.893], [5.459, 10.307, 25.94], [2.529, 2.354, 18.353], [3.76, 5.255, 14.575], [0.549, 4.362, 18.225], [1.135, 0.445, 18.707], [3.057, 6.432, 15.558], [9.904, 1.234, 16.581], [1.794, 8.041, 19.095], [6.458, 7.17, 21.828], [4.873, 1.498, 19.951], [8.956, 4.998, 19.361], [2.905, 7.795, 14.572], [7.166, 8.178, 16.972], [1.294, 3.753, 23.001], [6.163, 10.13, 22.189], [5.402, 6.69, 19.374], [6.659, 2.547, 17.192], [0.36, 1.805, 22.481], [2.233, 4.206, 18.696], [3.581, 4.678, 17.479], [9.092, 5.813, 15.414], [9.498, 3.132, 22.075], [2.986, 9.348, 19.571], [10.41, 10.658, 22.144], [1.773, 8.927, 22.929], [1.38, 8.239, 17.469], [7.722, 6.86, 15.731], [7.978, 1.922, 16.166], [5.51, 9.179, 19.894], [3.524, 0.502, 21.837], [7.614, 0.164, 16.422], [4.308, 6.937, 16.887], [7.973, 9.513, 18.066], [7.561, 5.358, 20.382], [5.433, 4.19, 19.312], [8.505, 3.29, 18.971], [2.413, 6.382, 19.138], [6.714, 8.753, 20.999], [1.118, 1.281, 17.121], [0.159, 4.14, 13.937], [1.308, 5.812, 15.93], [3.775, 5.1, 24.185], [2.507, 4.163, 20.358], [5.195, 5.668, 18.028], [7.93, 8.404, 19.576], [8.974, 6.132, 18.072], [6.555, 6.532, 14.57], [4.018, 10.457, 12.423], [0.15, 4.345, 15.607]]}, "run_times": ["melt and quench of 2 cells with the learned potential PET-MAD, 64 runs (192 atoms): 2,609 to 7,186 s each on 4 vCPUs (AMD EPYC, Intel Xeon).", "r²SCAN relaxation, 127 runs (192 atoms): 134 to 1,825 s each on 16 vCPUs (AMD EPYC, Intel Xeon).", "HSE06 single point, 4 runs (192 atoms): 673 to 874 s each on 16 vCPUs (AMD EPYC)."]}